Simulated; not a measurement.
{"formula": "Sc3RuIr2", "space_group": "P-3m1", "property": "electric field gradients and quadrupole couplings", "method": {"name": "r²SCAN", "program": "dft", "known_error": "In our tests on 74 crystals, 83 quadrupole couplings of various elements lay typically 10% from the measured ones, and within 25% four times in five, though small ones can be far off."}, "notes": ["Spin–orbit coupling is left out, which can move the gradients at and beside Ir. In our tests it moved some heavy elements' by next to nothing, and Bi's in Bi₂Se₃ by over half."], "caution": "Some of these results are doubtful; see the notes after them.", "structure": {"cell": {"a": 4.53, "c": 11.09}, "sites": [["Sc", "2c", 0, 0, 0.2482], ["Sc", "2d", "1/3", "2/3", 0.0829], ["Sc", "2d", "1/3", "2/3", 0.5848], ["Ru", "2d", "1/3", "2/3", 0.8325], ["Ir", "1a", 0, 0, 0], ["Ir", "1b", 0, 0, 0.5], ["Ir", "2d", "1/3", "2/3", 0.3336]], "relaxed_in": "r²SCAN", "starting_structure": "a calculated one from the Alexandria database"}, "values": {"sites": null}, "ground_state": {"method": "r²SCAN", "program": "dft", "energy_above_hull_meV_per_atom": 0, "magnetic_order": "none"}, "notes_on_the_results": {"notes": ["The gradients are for atoms at rest. Vzz is the tensor's principal value of largest size, in 10²¹ V/m², and η its asymmetry. C_Q is the size of eQVzz/h, for ¹⁹¹Ir, which has spin 3/2 and Q = +816 mb (Stone, IAEA, INDC(NDS)-0833, 2021). A site's number counts its element's sites in the structure's order. None is given as a value, since a gradient at Ir didn't settle.", "At Ir1, Vzz = +0.78 along c (towards a neighbouring Sc) and η = 0, so ¹⁹¹Ir has C_Q = 15.4 MHz and its NQR line at 7.68 MHz. A coarser mesh of k-points changes it by 18%.", "At Ir2, Vzz = −0.40 along c (towards a neighbouring Sc) and η = 0, so ¹⁹¹Ir has C_Q = 7.80 MHz and its NQR line at 3.90 MHz. A coarser mesh of k-points changes it by 6%.", "The gradient at Ir3 didn't settle, since its Vzz of about −0.25 changes by 0.07 on a coarser mesh of k-points.", "By Löwdin's projections, Ir1's d orbitals hold 8.11 electrons, and dxy + dx²−y² − (dxz + dyz)/2 − dz² is +0.01, with z along the axis of Vzz; Ir2's d orbitals hold 8.14 electrons, and dxy + dx²−y² − (dxz + dyz)/2 − dz² is 0.00, with z along the axis of Vzz. These counts move charge from anions to cations, so they compare only between sites with like neighbours, and to about 0.03 electron. A positive imbalance makes Vzz more positive, but uneven p orbitals, which aren't counted, often outweigh it.", "Vzz at other sites: Sc1 −0.40, Sc2 +0.07, Sc3 +0.33, Ru +0.25. Vzz at Ru is unsure, since it changes much with the k-points.", "At another element's site that isn't called unsure, a coarser mesh of k-points may change the gradient by up to a quarter, or by 0.04 × 10²¹ V/m² where it is small."]}, "run_times": {"this_property": ["r²SCAN single point with electric field gradients (12 atoms, 1,125 k-points, 800 eV cutoff): 29 s on 16 vCPUs (AMD EPYC).", "r²SCAN single point with electric field gradients (12 atoms, 605 k-points, 800 eV cutoff): 84 s on 4 vCPUs (AMD EPYC).", "r²SCAN single point (12 atoms, 605 k-points): 35 s on 4 vCPUs (AMD EPYC).", "Together these used 16 vCPU-minutes."]}}